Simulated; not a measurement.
{"formula": "BaMg5Si3", "space_group": "Cmcm", "property": "lattice thermal conductivity", "of": {"temperature_K": 300}, "method": {"name": "the phonons' Boltzmann equation with three-phonon, four-phonon and isotope scattering but none by electrons, and wave-like tunnelling between branches, on forces from r²SCAN", "program": "The DFT code, phono3py 4.13 and FourPhonon 1.3, with our own scripts for the force constants", "known_error": "In our test of r²SCAN near 300 K on 44 crystals that are bonded in three dimensions, it lay typically 13% above single crystals' measured values and 50% above polycrystals', and one in ten was off by a factor of 2. None of those was a metal or a magnet, or held hydrogen."}, "notes": ["The crystal is taken as perfectly ordered, and any mixing of its elements on one kind of site, as in a solid solution, would usually lower the conductivity, and greatly if their masses differ widely.", "The conductivity is a mean over directions, for the perfect lattice as it is at 0 K, whether or not that survives to this temperature.", "The force constants were fitted to the forces in 78 randomly displaced supercells, without the long-range forces of Born charges, which need a gap.", "In r²SCAN the crystal has no gap, or one of under 0.1 eV. Heat that electrons carry, which is most of a good metal's, is left out, and so is their scattering of phonons. In our test, InAs, InSb and black phosphorus, whose calculated gaps are under 0.1 eV, came within 13% of their measured conductivities. Cu, TiC and θ-TaN came within 15% of the lattice's part in published calculations that have that scattering, but W was 4 times as high. Al was about 2 to 3.5 times as high as published even without it. TiN, HfN, TaC and NbC, which were checked for their high values, were 4 to 9 times as high as published lattice parts.", "The strongest bonds set the cubic forces' share, which says little of a loosely held atom.", "The carriers' medians are weighted by the heat that each mode carries, and that of the free path needn't be the product of the other two. These medians follow whichever modes still carry the heat, so more scattering can raise them.", "Branches are counted from the lowest at each wavevector.", "The phonons' mesh has 390 wavevectors, and a listed mode's share of the heat is that of all its equivalent wavevectors together. The modes nearest Γ also stand for the longer waves that the mesh misses, so their shares, and those of the lowest frequencies, depend on the mesh.", "Tunnelling between branches is in the conductivity, and is left out of the shares of the heat and of the medians.", "The heat capacity and the diffusivity too are the vibrations' alone.", "The supercells' electrons are smeared by 0.2 eV, which weakens any anomaly that comes from the Fermi surface.", "Wavevectors q are in the reciprocal axes of the conventional cell."], "caution": "Some of these results are doubtful; see the notes after them.", "values": {"conductivity_W_per_m_K": 1.7, "conductivity_by_axis_W_per_m_K": {"a": 2.2, "b": 1.4, "c": 1.7}, "isotopically_pure_conductivity_W_per_m_K": 1.7, "conductivity_in_100_nm_grains_W_per_m_K": 1.5, "conductivity_by_axis_within_one_100_nm_grain_W_per_m_K": {"a": 1.9, "b": 1.2, "c": 1.3}, "frequency_below_which_heat_is_carried_in_100_nm_grains_cm-1": {"50%": 80, "90%": 243}, "percent_of_heat_by_the_lowest_three_branches_in_100_nm_grains": 35, "lattice_thermal_diffusivity_mm2_per_s": 1.1, "isochoric_heat_capacity_MJ_per_m3_K": 1.63, "heat_carriers": {"median_free_path_nm": 9.3, "median_speed_km_per_s": 2.5, "median_lifetime_ps": 5.5, "percent_of_heat_capacity_that_carries_half_the_heat": 1.3}, "frequency_below_which_heat_is_carried_cm-1": {"50%": 59, "90%": 221}, "percent_of_heat_by_frequency_cm-1": {"0 to 50": 44, "50 to 100": 22, "100 to 150": 14, "150 to 200": 8, "200 to 250": 5, "250 to 300": 4, "over 300": 3}, "percent_of_heat_by_branch": {"1": 16, "2": 18, "3": 12, "4": 6, "5": 4, "6": 2, "7 to 54": 43}, "modes_that_carry_the_most_heat": [{"branch": 3, "at": "q = (0, 0, 1/5)", "equivalent_wavevectors": 2, "frequency_cm-1": 27, "speed_km_per_s": 5.2, "lifetime_ps": 33, "percent_of_heat": 4.6}, {"branch": 2, "at": "q = (0, 0, 1/5)", "equivalent_wavevectors": 2, "frequency_cm-1": 22, "speed_km_per_s": 4.1, "lifetime_ps": 29, "percent_of_heat": 2.5}, {"branch": 2, "at": "q = (1/13, 0, 0)", "equivalent_wavevectors": 2, "frequency_cm-1": 24, "speed_km_per_s": 4.0, "lifetime_ps": 22, "percent_of_heat": 2.3}, {"branch": 2, "at": "q = (1/13, 0, 1/5)", "equivalent_wavevectors": 4, "frequency_cm-1": 23, "speed_km_per_s": 2.8, "lifetime_ps": 26, "percent_of_heat": 2.1}, {"branch": 1, "at": "q = (0, 1/3, 1/5)", "equivalent_wavevectors": 4, "frequency_cm-1": 29, "speed_km_per_s": 3.2, "lifetime_ps": 15, "percent_of_heat": 2.1}, {"branch": 1, "at": "q = (1/13, 0, 0)", "equivalent_wavevectors": 2, "frequency_cm-1": 16, "speed_km_per_s": 2.7, "lifetime_ps": 45, "percent_of_heat": 2.0}, {"branch": 2, "at": "q = (1/13, 1/3, 0)", "equivalent_wavevectors": 4, "frequency_cm-1": 36, "speed_km_per_s": 3.2, "lifetime_ps": 14, "percent_of_heat": 1.9}, {"branch": 1, "at": "q = (0, 0, 1/5)", "equivalent_wavevectors": 2, "frequency_cm-1": 17, "speed_km_per_s": 3.2, "lifetime_ps": 36, "percent_of_heat": 1.9}], "heat_capacity_weighted_anharmonic_linewidth_percent_of_frequency": 3.2, "cubic_forces_at_classical_thermal_displacements_percent_of_harmonic": 20, "four_phonon_percent_of_heat_carrying_phonons_scattering": 10, "tunnelling_percent_of_conductivity": 21}, "structure": {"cell": {"a": 4.404, "b": 14.418, "c": 13.126}, "sites": [["Ba", "4c", 0, 0.1613, 0.25], ["Mg", "4a", 0, 0, 0], ["Mg", "8f", 0, 0.1935, 0.563], ["Mg", "8f", 0, 0.4495, 0.1413], ["Si", "4c", 0, 0.9, 0.25], ["Si", "8f", 0, 0.3775, 0.549]], "relaxed_in": "r²SCAN", "starting_structure": "a calculated one from the Alexandria database"}, "ground_state": {"method": "r²SCAN", "program": "dft", "energy_above_hull_meV_per_atom": 37, "magnetic_order": "none"}, "notes_on_the_results": {"notes": ["The conductivity would be 12% higher without four-phonon scattering, and unchanged in the relaxation-time approximation.", "Our own correction for the longest sound waves, which phono3py's mesh samples poorly, gives 9% of the conductivity.", "The grains' walls are taken to scatter every phonon. The conductivity in grains includes 0.36 W/(m K) of tunnelling, which was calculated again with the walls' scattering added to the modes' widths. The values by axis within one grain include tunnelling.", "Tunnelling isn't calculated again for the mean values without four-phonon scattering and with one isotope of each element, but is held at 0.36 W/(m K).", "By the fitted force constants, the lowest optical mode at Γ is 51 cm⁻¹, moving the atoms mostly along b, with 99% of its kinetic energy on Ba; and the lowest mode of the waves that double the cell, at q = (0, 0, 1/2), is 39 cm⁻¹, moving the atoms mostly along b, with 67% of its kinetic energy on Ba, 21% on Mg and 12% on Si. Under 40 cm⁻¹ the fit can be off by tens of cm⁻¹, and can hide a weak instability. A mode can be low because its atoms are heavy, so these shares needn't show which atom is held most loosely.", "A separate calculation of its harmonic spectrum, by frozen waves, found no imaginary mode at its own wavevectors.", "The remaining notes are on the crystal's structure and ground state.", "The ground state's bands, in r²SCAN, touch or overlap only slightly, and that functional can close a real gap."]}, "run_times": {"this_property": ["Drawing of randomly displaced supercells: 2 s on 4 vCPUs (AMD EPYC).", "r²SCAN single point, 82 runs: from 12 s (54 atoms, 18 k-points) to 71 s (90 atoms, 16 k-points) on 16 vCPUs, summing to 44 min.", "phono3py and FourPhonon, phonon Boltzmann transport with three-phonon scattering and randomly sampled four-phonon processes, after a fit of force constants to given forces (18 atoms, 390 three-phonon q-points): 6.7 min on 16 vCPUs (AMD EPYC).", "Together these used 14 vCPU-hours."]}}